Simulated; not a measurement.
{"formula": "Ba2BiAlO6", "space_group": "R-3m", "property": "effective masses", "method": {"name": "r²SCAN without spin–orbit coupling or phonons, as the bare bands' conductivity masses, averaged over each edge's carriers at 300 K", "program": "The DFT code and BoltzTraP2 26.3.1"}, "notes": ["A carrier's mass is the harmonic mean over directions.", "The distance to the next band is the least at one k-point, among the states within 0.1 eV of the edge.", "A density-of-states mass gives the effective density of states at 300 K, and can lie under the conductivity mass where a band isn't parabolic.", "Spin–orbit coupling on its heavy atoms can change the masses markedly.", "The remaining notes are on the crystal's structure and ground state.", "The gap in r²SCAN is typically 20 to 30% too narrow, by our tests."], "caution": "Some of these results are doubtful; see the notes after them.", "values": {"electron_mass_mₑ": 0.35, "electron_masses_by_direction_mₑ": {"in the ab plane": 0.34, "along c": 0.37}, "electron_density_of_states_mass_mₑ": 0.34, "effective_density_of_conduction_states_at_300_K_per_cm3": 4.9e+18, "conduction_bottom_at": "Γ", "distance_to_the_next_conduction_band_eV": 1.08, "hole_mass_mₑ": 2.9, "hole_masses_by_direction_mₑ": {"in the ab plane": 2.4, "along c": 5.2}, "hole_density_of_states_mass_mₑ": 2.5, "effective_density_of_valence_states_at_300_K_per_cm3": 9.7e+19, "valence_top_at": "Γ", "distance_to_the_next_valence_band_eV": 0.08}, "structure": {"cell": {"a": 5.834, "c": 28.952}, "sites": [["Ba", "6c", 0, 0, 0.1318], ["Ba", "6c", 0, 0, 0.284], ["Bi", "6c", 0, 0, 0.4074], ["Al", "3a", 0, 0, 0], ["Al", "3b", 0, 0, 0.5], ["O", "18h", 0.1511, 0.8489, 0.4588], ["O", "18h", 0.1567, 0.8433, 0.0385]], "relaxed_in": "r²SCAN", "starting_structure": "a calculated one from the Alexandria database"}, "ground_state": {"method": "r²SCAN", "program": "dft", "energy_above_hull_meV_per_atom": 54, "magnetic_order": "none"}, "notes_on_the_results": {"notes": ["The gap of these bands, 1.37 eV, is well under HSE06's with spin–orbit coupling, 2.39, so their edges may be other states than the real ones, or have other shapes."], "on_the_method": {"known_error": "These bands' gap is far from HSE06's, which our tests don't cover, and a light band's mass can then be off by a factor of two or more."}}, "run_times": {"this_property": ["r²SCAN single point with band energies, 2 runs (20 atoms, 32 k-points): 14 s (bands at 16 k-points) and 15 s (bands at 28 k-points) on 4 vCPUs (Intel Xeon).", "r²SCAN single point with band energies, 4 runs (20 atoms, 32 k-points): from 8 s (bands at 52 k-points) to 20 s (bands at 320 k-points) on 16 vCPUs (AMD EPYC), summing to 56 s.", "BoltzTraP2, band interpolation and Boltzmann transport (20 atoms, 7 bands, 195 irreducible k-points): 10 s on 4 vCPUs (Intel Xeon).", "Together these used 18 vCPU-minutes."]}}